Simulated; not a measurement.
{"formula": "CH2N5Rb", "space_group": "Pnma", "property": "relaxed structure and formation energy", "method": {"name": "r²SCAN+rVV10", "program": "dft", "known_error": "On molecular and organic crystals with hydrogen in our tests, none with a Hubbard U, it put 14 formation energies 0.1 eV per atom below their measured enthalpies, and made volumes 5% too small, on average. Its competing phases and elements may have used any of our builds. Put on one zero, their energies agreed within 0.13 meV per atom in nine of ten, but about one magnetic run in fifty ended in another state."}, "notes": ["The hull is built from a list of measured and predicted phases of these elements, in the same method. Most of those were relaxed by a learned potential and then loosely by DFT, which in a few left the potential's cell as it was.", "The formation energy leaves out zero-point energy, which matters with so much hydrogen, and in our tests those of compounds rich in N–H bonds lay 0.06 to 0.19 eV per atom below their measured enthalpies.", "An organic compound can lie far above the hull and still keep, since its bonds change only over high barriers.", "The groups are judged by their atoms' distances, and leave out bonds to metals.", "A label such as N1 counts that element's sites, in the structure's order.", "The formation energy is relative to bcc Rb, graphite, N₂ molecules and H₂ molecules.", "Our list of phases has no other structure of this formula, so none was compared.", "The relaxed crystal is itself among the listed phases, one from the Materials Project.", "The gap in r²SCAN+rVV10 is typically 20 to 30% too narrow, by our tests."], "structure": {"cell": {"a": 7.227, "b": 6.769, "c": 8.946}, "sites": [["Rb", "4c", 0.0171, 0.25, 0.2005], ["C", "4c", 0.2178, 0.25, 0.7397], ["N", "4c", 0.2353, 0.25, 0.8923], ["N", "8d", 0.1842, 0.1539, 0.5155], ["N", "8d", 0.2051, 0.0859, 0.6563], ["H", "8d", 0.205, 0.6239, 0.4311]], "relaxed_in": "r²SCAN+rVV10", "before_relaxation": {"source": "a calculated one from the Materials Project", "space_group": "Pnma", "cell": {"a": 8.227, "b": 6.772, "c": 9.126}, "sites": [["Rb", "4c", 0.0191, 0.25, 0.2104], ["C", "4c", 0.2145, 0.25, 0.7395], ["N", "4c", 0.2274, 0.25, 0.8905], ["N", "8d", 0.1928, 0.153, 0.5175], ["N", "8d", 0.2058, 0.0848, 0.657], ["H", "8d", 0.2209, 0.623, 0.4298]]}}, "values": {"formation_energy_eV_per_atom": -0.217, "energy_above_hull_meV_per_atom": 85, "cohesive_energy_eV_per_atom": 4.35, "band_gap_eV": 4.47, "gap_is_direct": false, "least_direct_gap_eV": 4.49, "density_g_per_cm3": 2.57, "volume_Å3_per_atom": 12.16, "magnetic_order": "none", "covalent_groups_of_non_metals_per_formula_unit": {"CH2N5": 1}, "dimensions_of_bonding": 3, "is_polar": false, "nearest_neighbours_Å": {"N–H": 1.02, "N–N": 1.3, "C–N": 1.34, "Rb–N": 3.06}, "neighbours": {"Rb": "9 N at 3.06 to 3.18 Å", "C": "3 N (2 at 1.34 and 1 at 1.37 Å)", "N1": "2 H at 1.02 Å (114° apart), 1 C at 1.37 Å and 1 Rb at 3.18 Å", "N2": "2 N at 1.30 and 1.35 Å (110° apart) and 2 Rb at 3.13 and 3.15 Å", "N3": "1 C at 1.34 Å, 1 N at 1.35 Å (C–N–N 104°) and 2 Rb at 3.06 Å", "H": "1 N at 1.02 Å, facing 1 N at 2.03 Å (N–H···N 159°)"}, "shortest_distances_of_other_pairs_Å": {"Rb–Rb": 3.72}, "lowest_mixture_of_other_formulas": [{"formula": "RbCN3H4", "space_group": "Pnma", "share_of_atoms": 0.333, "formation_energy_eV_per_atom": -0.4, "structure_is_from": "the Materials Project"}, {"formula": "N2", "space_group": "P4_2/mnm", "share_of_atoms": 0.296, "formation_energy_eV_per_atom": -0.047, "structure_is_from": "the Materials Project"}, {"formula": "C3H6N6", "space_group": "P2_1/c", "share_of_atoms": 0.185, "formation_energy_eV_per_atom": -0.23}, {"formula": "Rb2CN2", "space_group": "C2/m", "share_of_atoms": 0.185, "formation_energy_eV_per_atom": -0.605, "structure_is_from": "the Materials Project"}], "energy_above_that_mixture_meV_per_atom": 85}, "notes_on_the_results": {"notes": ["DFT reaches this structure both by itself and after a learned potential has taken the relaxation's first steps. No distortion of lower symmetry was looked for, except any that an order of spins or orbitals brings, so the crystal may be unstable against one.", "No moments survive from a start with parallel spins.", "The band gap is indirect, from Γ to a point near k = (0, 0.4, 0.42). The least direct gap lies at Γ. Here k is in the reciprocal axes of the conventional cell."]}, "run_times": {"relaxation_and_ground_state": ["The learned potential PET-MAD, first guess at the structure, which DFT may not use (36 atoms): 23 s on 4 vCPUs (AMD EPYC).", "r²SCAN+rVV10 single point, 3 runs (36 atoms): from 6 s to 13 s (both of those: 24 k-points, spin-polarised) on 16 vCPUs, summing to 29 s.", "r²SCAN+rVV10 relaxation, 3 runs (36 atoms): from 9 s (3×3×3 k-mesh, 2 steps) to 28 s (24 k-points, 10 steps) on 16 vCPUs (Intel Xeon), summing to 50 s.", "r²SCAN+rVV10 single point with band energies, 3 runs (36 atoms, 24 k-points): from 7 s (bands at 13 k-points) to 19 s (bands at 55 k-points) on 16 vCPUs (Intel Xeon), summing to 36 s.", "Together these used 32 vCPU-minutes."]}}